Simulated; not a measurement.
{"property": "binding energies and charge levels of a defect pair", "host": "zircon, ZrSiO₄", "formula": "ZrSiO4", "space_group": "I4_1/amd", "defect": "La on a site of Zr next to La on a site of Zr", "symbol": "La_Zr–La_Zr", "method": "The defects' values and the gaps are calculated by DFT, and not measured. The main ones are the hybrid HSE06's, with PBE0's and r²SCAN's beside them where those were obtained. The program is the DFT code, a plane-wave PAW code, at 420 eV, with one mean-value k-point in each supercell. In every functional the cell is held at r²SCAN's lattice, and the host's sites and the distances between them are r²SCAN's. At each charge r²SCAN relaxed many starts in the small cell (sites, bonds made or broken, spins and random moves), and the best of those in the main cell. HSE06 then relaxed the best few at the charges that might be stable, with further starts where a carrier might settle on one atom. PBE0, whose gap is wider, relaxed HSE06's lowest states again. Charged cells have Kumagai and Oba's correction (Phys. Rev. B 89, 195205), by our own code, with the static permittivity. Band edges are the perfect crystal's in the same functional, a hybrid's from a coarse mesh plus r²SCAN's change to a fine one, and they aren't shifted to the measured gap. HSE06 also relaxed the pair's best r²SCAN state with more holes in bonds between anions. That wasn't done for its separate parts, so its bindings at positive charges and with the lowest Fermi level are null. r²SCAN's values, in either cell, are of its own lowest states, which may lack those bonds. Some of the pair's states weren't run in PBE0 or the large cell. A hybrid's band edges have the atoms where its own relaxed perfect supercell has them. As a check of the size, r²SCAN's lowest structures were relaxed again in the large cell. There is no spin–orbit coupling, dispersion term or vibrational energy. Each run's spin is collinear and fixed. Open shells with no net spin were tried only on dangling bonds in a covalent crystal, or where some moments had turned over by themselves. Holes on separate anions were mostly tried only with parallel spins, so their net spin is undecided.", "known_error": "Against 60 measured levels of pairs, most of them in Si and none a deep one in an oxide, this method's HSE06 missed by 0.09 eV on average and by at most 0.42, so close levels or spins may be in the wrong order, and 14 of the 60 came out metastable or at or beyond a band's edge. Against 18 measured binding energies HSE06 missed by 0.21 eV on average and by at most 0.74, nearly always binding too strongly. Other functionals' values weren't checked against measurements. Levels in wide-gap oxides and nitrides are probably less sure, since they move with the share of exact exchange. The large cell moved about 95% of r²SCAN's levels and bindings by 0.09 eV or less, though it tends to move a layered host's further. Searching 61 defects again, with three times the random moves, found a lower state in HSE06 for 5 of them, by 0.2 to 0.5 eV, and at 7 of 183 stable charges.", "definitions": "The two parts are nearest neighbours of their kinds of site, and an interstitial lies beside its partner or on an atom beside it. A binding energy is the separate parts' energy less the pair's, so it's positive where they attract. At a fixed charge the parts share it in the cheapest way that their counted states allow, which may leave a hole (h⁺) or an electron (e⁻) to the crystal. At a given Fermi level each has its own stable charge, and electrons come and go at that level. A neutral defect is the lowest of its neutral state and its charged ones with their carriers given to the crystal, at the band's edge or self-trapped. Each charge has the lowest sites, shape and spin that were found for it, so a level may join states on unlike sites. Levels are thermodynamic. Stable charges, structures and unlabelled values are HSE06's. A level at or just beyond an edge is of a localised state, and may lie inside the real gap, above all where HSE06's is too narrow. Another functional's values are for the same charges, from its own valence band, and may lie outside its own gap. They're left out where no such state was obtained in it, or its lowest isn't counted. A state isn't counted if a carrier has over 30% of its weight spread on the far half of the atoms, so shallow, hydrogen-like levels are missing, and such a donor or acceptor shows as charged across the gap. Nor is one in which the host breaks down at an extreme charge, by joining its anions with more holes than the parts bring or by further atoms leaving their sites, though most that have a milder charge's shape do count, as do most pairs with v_O at +2. Such states weren't searched in full. A state's energy is its cell's less the perfect cell's, with its electrons exchanged at the valence band's top and no reservoir for its atoms. Its nearest atoms are in Å from its middle. An atom's moment is the spin in its share of the cell, which can be a neighbour's dangling bond's. A small v is a vacancy.", "notes_with_values_in_HSE06_unless_they_name_another_method": ["Some of these results are doubtful; see the notes after them."], "band_gap_eV": {"HSE06": 6.46, "PBE0": 7.24, "r2SCAN": 5.24}, "binding_energies": {"at_fixed_charge": [{"reaction": "La_Zr(+1) + La_Zr(+1) → La_Zr–La_Zr(+2)", "binding_eV": null}, {"reaction": "La_Zr(0) + La_Zr(+1) → La_Zr–La_Zr(+1)", "binding_eV": null}, {"reaction": "La_Zr(0) + La_Zr(0) → La_Zr–La_Zr(0)", "binding_eV": {"HSE06": 0.41, "r2SCAN": 0.13}}, {"reaction": "La_Zr(-1) + La_Zr(-1) → La_Zr–La_Zr(-2)", "binding_eV": {"HSE06": -0.26, "PBE0": -0.26, "r2SCAN": -0.25, "r2SCAN_in_the_large_cell": -0.24}}], "by_fermi_level_in_HSE06": [{"fermi_level": "the valence band's top", "reaction": "La_Zr(+1) + La_Zr(+1) → La_Zr–La_Zr(+2)", "binding_eV": null}, {"fermi_level": "mid-gap", "reaction": "La_Zr(-1) + La_Zr(-1) → La_Zr–La_Zr(-2)", "binding_eV": {"HSE06": -0.26}}, {"fermi_level": "the host's own trapped electron's", "reaction": "La_Zr(-1) + La_Zr(-1) → La_Zr–La_Zr(-2)", "binding_eV": {"HSE06": -0.26}}], "between_neutral_defects_in_HSE06": {"binding_eV": {"HSE06": 0.41}, "with_their_carriers_in_the_crystal": []}}, "stable_charges_in_HSE06": [2, 1, 0, -2], "charge_transition_levels": [{"transition": "(+2/+1)", "above_valence_band_eV": {"HSE06": 0.07}, "below_conduction_band_in_HSE06_eV": 6.39}, {"transition": "(+1/0)", "above_valence_band_eV": {"HSE06": 0.42, "r2SCAN": -0.13}, "below_conduction_band_in_HSE06_eV": 6.05}, {"transition": "(0/-2)", "above_valence_band_eV": {"HSE06": 0.83, "r2SCAN": 0.29}, "below_conduction_band_in_HSE06_eV": 5.64}], "levels_of_metastable_charges_between": [{"transition": "(0/-1)", "above_valence_band_eV": {"HSE06": 0.87, "r2SCAN": 0.1}, "below_conduction_band_in_HSE06_eV": 5.59}, {"transition": "(-1/-2)", "above_valence_band_eV": {"HSE06": 0.78, "PBE0": 1.14, "r2SCAN": 0.48, "r2SCAN_in_the_large_cell": 0.49}, "below_conduction_band_in_HSE06_eV": 5.68}], "parts_alone": {"La_Zr": {"stable_charges_in_HSE06": [1, 0, -1], "charge_transition_levels": [{"transition": "(+1/0)", "above_valence_band_eV": {"HSE06": 0.16, "PBE0": 0.53, "r2SCAN": -0.11}, "below_conduction_band_in_HSE06_eV": 6.31}, {"transition": "(0/-1)", "above_valence_band_eV": {"HSE06": 0.49, "PBE0": 0.87, "r2SCAN": 0.1}, "below_conduction_band_in_HSE06_eV": 5.97}]}}, "states": [{"method": "HSE06", "charge": 2, "stable_for_fermi_levels_eV": [0.0, 0.07], "net_spin_μB": 2, "structure": "One La lies on an 8-fold site of Zr, with 8 O at 2.23 to 2.56 Å. One La lies on an 8-fold site of Zr, with 8 O at 2.26 to 2.68 Å. Those two atoms are 3.85 Å apart. Of the host's other atoms, these have drawn together: O–O from 2.85 to 1.44 Å. Of the host's other atoms, these have drawn apart: O–Zr from 2.28 to 2.96 Å. Its largest moments, in μB, are 0.59 on O, 0.49 on O, 0.42 on O, 0.29 on O and 0.10 on O.", "energy_eV": {"HSE06": -4129.031}, "of_which_Kumagai_Oba_correction_eV": 0.617, "nearest_atoms": ["La -1.74 0.11 -0.81", "La 1.74 -0.11 0.81", "O -1.57 2.28 -0.32", "O 3.97 -0.02 1.14", "O -3.97 -0.07 -1.10", "O 1.63 2.18 0.40", "O 0.63 -0.08 -1.25", "O -1.66 1.28 -2.85", "O -1.22 -1.85 0.43", "O 1.65 -1.31 2.91", "O -1.69 -1.31 -2.78", "O 1.59 1.23 2.84", "O 1.62 -2.54 0.49", "O -3.06 -0.01 1.34", "O -0.69 -0.85 1.32", "O 3.14 -0.22 -1.48", "O 4.87 -1.19 -2.63", "O 1.34 -4.86 -0.02", "O 0.46 -6.61 -1.14"], "next_state_found": {"method": "HSE06", "higher_by_eV": {"HSE06": 0.1}, "net_spin_μB": 2, "structure": "One La lies on an 8-fold site of Zr, with 8 O at 2.20 to 2.56 Å. One La lies on an 8-fold site of Zr, with 8 O at 2.24 to 2.59 Å. Those two atoms are 3.97 Å apart. Of the host's other atoms, these have drawn together: O–O from 2.85 to 1.44 Å. Of the host's other atoms, these have drawn apart: O–Zr from 2.28 to 2.96 Å. Its largest moments, in μB, are 0.74 on O, 0.58 on O and 0.31 on O."}}, {"method": "HSE06", "charge": 1, "stable_for_fermi_levels_eV": [0.07, 0.42], "net_spin_μB": 1, "structure": "One La lies on an 8-fold site of Zr, with 8 O at 2.24 to 2.56 Å. One La lies on an 8-fold site of Zr, with 8 O at 2.26 to 2.59 Å. Those two atoms are 3.82 Å apart. Of the host's other atoms, these have drawn together: O–O from 2.85 to 1.44 Å. Of the host's other atoms, these have drawn apart: O–Zr from 2.28 to 2.96 Å. Its largest moments, in μB, are 0.60 on O, 0.28 on O and 0.10 on O.", "energy_eV": {"HSE06": -4128.957}, "of_which_Kumagai_Oba_correction_eV": 0.199, "nearest_atoms": ["La -1.74 0.11 -0.78", "La 1.74 -0.11 0.78", "O -1.55 2.28 -0.30", "O -3.97 -0.09 -1.08", "O 3.97 -0.04 1.19", "O 1.61 2.19 0.43", "O 0.55 -0.13 -1.26", "O -1.67 1.27 -2.83", "O -1.22 -1.87 0.44", "O -1.70 -1.33 -2.76", "O 3.06 -0.05 -1.30", "O 1.64 -2.56 0.52", "O 1.66 -1.32 2.93", "O 1.61 1.22 2.86", "O -3.05 -0.04 1.37", "O -0.68 -0.87 1.33", "O 1.36 -4.87 0.01", "O 0.47 -6.62 -1.12"], "next_state_found": {"method": "HSE06", "higher_by_eV": {"HSE06": 0.15}, "net_spin_μB": 1, "structure": "One La lies on an 8-fold site of Zr, with 8 O at 2.23 to 2.55 Å. One La lies on an 8-fold site of Zr, with 8 O at 2.27 to 2.70 Å. Those two atoms are 3.85 Å apart. Of the host's other atoms, these have drawn together: O–O from 2.85 to 1.44 Å. Its largest moments, in μB, are 0.51 on O and 0.39 on O."}}, {"method": "HSE06", "charge": 0, "stable_for_fermi_levels_eV": [0.42, 0.83], "net_spin_μB": 0, "structure": "One La lies on an 8-fold site of Zr, with 8 O at 2.24 to 2.55 Å. One La lies on an 8-fold site of Zr, with 8 O at 2.28 to 2.62 Å. Those two atoms are 3.82 Å apart. Of the host's other atoms, these have drawn together: O–O from 2.85 to 1.44 Å.", "energy_eV": {"HSE06": -4128.54}, "of_which_Kumagai_Oba_correction_eV": 0, "nearest_atoms": ["La -1.74 0.09 -0.79", "La 1.74 -0.09 0.79", "O -1.54 2.26 -0.31", "O -3.97 -0.10 -1.09", "O 3.98 -0.06 1.18", "O 1.61 -2.38 0.46", "O 1.61 2.21 0.43", "O 0.54 -0.09 -1.27", "O -1.67 1.25 -2.84", "O -1.25 -1.89 0.43", "O -1.67 -1.36 -2.76", "O 1.62 1.20 2.88", "O 1.67 -1.36 2.90", "O 3.06 -0.06 -1.30", "O -3.05 -0.04 1.36", "O -0.69 -0.90 1.31", "Si -1.64 -0.07 -3.77"], "next_state_found": {"method": "HSE06", "higher_by_eV": {"HSE06": 0.42}, "net_spin_μB": 2, "structure": "One La lies on an 8-fold site of Zr, with 8 O at 2.29 to 2.53 Å. One La lies on an 8-fold site of Zr, with 8 O at 2.27 to 2.48 Å. Those two atoms are 3.75 Å apart. Its largest moments, in μB, are 0.56 on O, 0.40 on O, 0.32 on O, 0.21 on O and 0.11 on O."}}, {"method": "HSE06", "charge": -1, "stable_for_fermi_levels_eV": null, "net_spin_μB": 1, "structure": "One La lies on an 8-fold site of Zr, with 8 O at 2.29 to 2.53 Å. One La lies on an 8-fold site of Zr, with 8 O at 2.28 to 2.49 Å. Those two atoms are 3.76 Å apart. Its largest moments, in μB, are 0.42 on O, 0.18 on O and 0.12 on O.", "energy_eV": {"HSE06": -4127.669}, "of_which_Kumagai_Oba_correction_eV": 0.011}, {"method": "HSE06", "charge": -2, "stable_for_fermi_levels_eV": [0.83, 6.46], "net_spin_μB": 0, "structure": "One La lies on an 8-fold site of Zr, with 8 O at 2.32 to 2.53 Å. One La lies on an 8-fold site of Zr, with 8 O at 2.32 to 2.53 Å. Those two atoms are 3.68 Å apart.", "energy_eV": {"HSE06": -4126.888}, "of_which_Kumagai_Oba_correction_eV": 0.258, "nearest_atoms": ["La -1.68 0.00 -0.74", "La 1.68 0.00 0.74", "O -0.55 0.01 1.36", "O 0.55 -0.01 -1.36", "O 3.97 0.00 1.12", "O -3.97 0.00 -1.12", "O -1.63 2.31 -0.38", "O 1.63 -2.31 0.38", "O 1.65 2.30 0.37", "O -1.65 -2.30 -0.37", "O -1.68 1.30 -2.85", "O 1.68 -1.30 2.85", "O 1.69 1.30 2.85", "O -1.69 -1.30 -2.85", "O -3.07 0.00 1.38", "O 3.07 0.00 -1.38"]}], "search": {"charges_tried": [-4, -3, -2, -1, 0, 1, 2], "r2SCAN_relaxations_in_the_small_cell": 260, "r2SCAN_relaxations_in_the_main_cell": 22, "HSE06_relaxations": 48}, "host_crystal": {"lattice": "relaxed in r²SCAN", "primitive_cell_Å": ["3.3118 3.3118 2.9941", "-3.3118 -3.3118 2.9941", "3.3118 -3.3118 -2.9941"], "atoms_Å": ["Zr 0.0000 -1.6559 0.7485", "Zr 3.3118 -1.6559 2.2456", "Si 3.3118 -1.6559 -0.7485", "Si 0.0000 -1.6559 3.7426", "O 3.3118 -2.8747 -1.8211", "O 0.0000 -0.4371 4.8152", "O 1.2188 -1.6559 2.6700", "O 2.0930 -1.6559 0.3241", "O 0.0000 -3.7489 1.1729", "O 3.3118 0.4371 1.8211", "O -1.2188 -1.6559 2.6700", "O 4.5306 -1.6559 0.3241"], "static_permittivity_in_r2SCAN_xx_yy_zz": [12.6, 12.6, 11.9], "supercells": {"small": {"atoms": 96, "nearest_image_Å": 11.1}, "main": {"atoms": 180, "nearest_image_Å": 13.8, "matrix": [[-3, -2, -2], [2, 0, -1], [0, -1, 2]], "k_point": [0.23, -0.23, -0.25]}, "large": {"atoms": 360, "nearest_image_Å": 16}}}, "notes_on_the_results": {"notes_with_values_in_HSE06_unless_they_name_another_method": ["La_Zr–La_Zr(+2) has more bonds between the host's anions than at -2, so its further holes may be held by the rearranged host as much as by the defect.", "La_Zr–La_Zr(+1) has more bonds between the host's anions than at -2, so its further holes may be held by the rearranged host as much as by the defect.", "In HSE06 the host traps an electron by itself, 0.09 eV from the band's edge, so a further one that a defect holds no more than 0.05 eV deeper isn't counted."]}, "run_times": ["search of many r²SCAN relaxations, four at a time, in the small cell, 8 runs (96 atoms): 681 to 1,772 s each on 16 vCPUs (AMD EPYC).", "r²SCAN relaxation, in the main cell, 22 runs: 53 to 680 s each on 8 vCPUs (AMD EPYC, Intel Xeon).", "HSE06 band edges, in the primitive cell (12 atoms): 13 s on 32 vCPUs (AMD EPYC).", "r²SCAN band edges, in the primitive cell, 2 runs (12 atoms): 6 to 14 s each on 32 vCPUs (AMD EPYC).", "HSE06 relaxation, in the main cell, 38 runs: 6 to 49 s each on one H100.", "HSE06 relaxation, in the main cell, which ended unfinished: 62 s on one H100.", "r²SCAN relaxation, in the large cell, 6 runs: 5 to 10 s each on one H100.", "PBE0 relaxation, in the main cell, 6 runs: 6 to 17 s each on one H100.", "PBE0 band edges, in the primitive cell (12 atoms): 22 s on 32 vCPUs (AMD EPYC).", "HSE06 relaxation, in the main cell, 11 runs: 332 to 2,416 s each on 16 vCPUs (Intel Xeon).", "r²SCAN relaxation, in the main cell: 39 s on 16 vCPUs (Intel Xeon).", "HSE06 band edges, in the primitive cell (12 atoms): 63 s on 16 vCPUs (Intel Xeon).", "PBE0 band edges, in the primitive cell (12 atoms): 26 s on 16 vCPUs (Intel Xeon)."]}